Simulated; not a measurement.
{"formula": "YFeNi", "space_group": "Imma", "property": "electric field gradients and quadrupole couplings", "method": {"name": "r²SCAN", "program": "our DFT code", "known_error": "In our tests on 74 crystals, none a known magnet or with a U, 83 quadrupole couplings lay typically 10% from the measured ones, but small ones can be far off, and in four salts with nearly degenerate d orbitals Fe's Mössbauer splittings were mostly 1.6 to 3 times too large."}, "notes": ["The gradients are for atoms at rest. Vzz is the tensor's principal value of largest size. A coupling is the size of eQVzz/h, for the isotope's tabulated quadrupole moment Q (Stone, IAEA, INDC(NDS)-0833, 2021).", "The gradient at Ni is less sure than the known error says. In our repeats of gradients over 0.3 × 10²¹ V/m² that passed our other checks, our DFT code's and VASP's sizes differed by over a quarter at 17 of 48 sites of Ni and 12 of 44 of Ir, against 4% of all others.", "The gradients are those of the magnetic state, whose order, uneven filling of the orbitals or slight distortion can give a site a gradient or an asymmetry that the structure's symmetry forbids. Where it makes a site's atoms differ, the largest is given. An NQR line leaves out the hyperfine field of that order, which would split it.", "The remaining notes are on the crystal's structure and ground state.", "r²SCAN puts the magnetic metals Cr, Fe and Co too low in energy beside many of their compounds, so one that has been made can seem unstable, most of all where that element is among its competing phases.", "r²SCAN can give a metal moments that are too large, or that the real one lacks, and can choose the wrong order."], "caution": "Some of these results are doubtful; see the notes after them.", "structure": {"cell": {"a": 4.973, "b": 5.295, "c": 7.33}, "sites": [["Y", "4e", 0, 0.25, 0.6219], ["Fe", "4c", 0.25, 0.25, 0.25], ["Ni", "4a", 0, 0, 0]], "relaxed_in": "r²SCAN", "starting_structure": "a calculated one from the Alexandria database"}, "values": {"sites": {"Y": {"Vzz_1e21_V_per_m2": 2.69, "asymmetry": 0.95}, "Fe": {"Vzz_1e21_V_per_m2": -4.11, "asymmetry": 0.11}, "Ni": {"Vzz_1e21_V_per_m2": -1.36, "asymmetry": 0.92, "Vzz_axis": "at 29° to its shortest bond (to Fe)", "isotope": "61Ni", "quadrupole_coupling_size_MHz": 5.33, "highest_NQR_line_MHz": 3.02}}}, "ground_state": {"method": "r²SCAN", "program": "our DFT code", "energy_above_hull_meV_per_atom": 99, "magnetic_order": "ferromagnetic"}, "notes_on_the_results": {"notes": ["By Löwdin's projections, Ni's d orbitals hold 8.80 electrons, and dxy + dx²−y² − (dxz + dyz)/2 − dz² is +0.09, with z along the axis of Vzz. These counts move charge from anions to cations, so they compare only between sites with like neighbours, and to about 0.03 electron. A positive imbalance makes Vzz more positive, but uneven p orbitals, which aren't counted, often outweigh it.", "At Y and Fe, a coarser mesh of k-points may change the gradient by up to a quarter, or by 0.04 × 10²¹ V/m² where it is small.", "Where the asymmetry is near 1, Vzz's sign and axis say little."]}, "run_times": {"this_property": ["Our DFT code, r²SCAN single point with electric field gradients, 2 runs (6 atoms, spin-polarised): 38 s (1,944 k-points) and 79 s (4,608 k-points) on 16 vCPUs (AMD EPYC).", "Our DFT code, r²SCAN single point (6 atoms, 1,024 k-points, spin-polarised): 30 s on 16 vCPUs (AMD EPYC).", "Together these used 39 vCPU-minutes."]}}